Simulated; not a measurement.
{"formula": "CH10Cl3MnNO2", "space_group": "P2_1/c", "property": "altermagnetism and spin splitting", "method": {"name": "r²SCAN+U+rVV10 (U = 1.7 eV on Mn)", "program": "dft", "known_error": "Its classing of a given order agreed with a second analysis for all 137 antiferromagnets in our tests, so it is as sure as the calculated order and structure."}, "notes": ["The remaining notes are on the crystal's structure and ground state.", "In our tests on oxides of divalent Mn or Ni, the gap in r²SCAN with a U was mostly too narrow, by up to 1.8 eV.", "r²SCAN+U+rVV10 can choose the wrong magnetic order, or give one to a crystal that really has none."], "caution": "Some of these results are doubtful; see the notes after them.", "structure": {"cell": {"a": 7.688, "b": 8.988, "c": 11.375, "beta": 90.06}, "sites": [["N", "4e", 0.0673, 0.1692, 0.2907], ["H", "4e", 0.0262, 0.6218, 0.2626], ["H", "4e", 0.0845, 0.1833, 0.9337], ["H", "4e", 0.1021, 0.6597, 0.6575], ["H", "4e", 0.1449, 0.086, 0.324], ["H", "4e", 0.0909, 0.6868, 0.0598], ["H", "4e", 0.1434, 0.235, 0.2377], ["H", "4e", 0.3195, 0.0099, 0.05], ["H", "4e", 0.297, 0.6694, 0.8759], ["H", "4e", 0.3389, 0.1744, 0.0917], ["H", "4e", 0.3222, 0.5229, 0.9485], ["Mn", "4e", 0.4659, -0.0045, 0.7513], ["C", "4e", 0.0159, 0.7402, 0.6161], ["O", "4e", 0.3334, 0.0721, 0.12], ["O", "4e", 0.3178, 0.5619, 0.8682], ["Cl", "4e", 0.238, 0.0861, 0.6103], ["Cl", "4e", 0.2383, 0.602, 0.3893], ["Cl", "4e", 0.4896, 0.2533, 0.3508]], "relaxed_in": "r²SCAN+U+rVV10 (U = 1.7 eV on Mn)", "starting_structure": "a calculated one from the Materials Project"}, "values": {"is_altermagnet": false, "largest_spin_moment_within_a_sphere_μB": 4.28, "best_other_order_less_best_altermagnet_meV_per_magnetic_atom": -0.1}, "ground_state": {"method": "r²SCAN+U+rVV10", "program": "dft", "energy_above_hull_meV_per_atom": 24, "magnetic_order": "antiferromagnetic"}, "notes_on_the_results": {"notes": ["In the calculated order, spins are opposed in all of the Mn–Mn pairs at 4.52 Å and in all at 5.68 Å. The real crystal's pattern can be another.", "It isn't an altermagnet, since an inversion takes one spin's atoms to the other's, which makes the two spins' bands the same at every k-point. Of the orders that were searched, the best altermagnet lies within 0.5 meV per Mn of it, which is too close to rank. That compares the best order of each sort on the structure and k-points of the search's rougher runs, and so leaves out what each gains by relaxing."]}}